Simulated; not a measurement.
{"formula": "Cu2Al2Te3S", "space_group": "C2", "property": "point defect", "of": {"defect": "N on Te's site", "site": ["Te", "4c", 0.2496, 0.7212, 0.7611]}, "method": {"name": "HSE06 supercell at one k-point, with the atoms held where r²SCAN+rVV10 left them after a search in PBEsol, and corrected for its size", "program": "VASP 6.6.1, with our DFT code for the band gap and the permittivities, and pydefect 0.10.1 for the correction", "known_error": "Only two deep acceptors' levels were checked, which were 0.06 and 0.13 eV deeper than measured."}, "notes": ["Only the nearest neighbours are listed, so longer bonds may be left out.", "A shallow level's depth isn't the hybrid's own, since the model takes its mass and permittivity from the study in r²SCAN.", "The remaining notes are on the crystal's structure and ground state.", "r²SCAN+rVV10 puts Cu's and Ag's filled d levels too high, so such a compound's gap is typically 0.6 to 1.1 eV too narrow, and can close."], "caution": "Some of these results are doubtful; see the notes after them.", "structure": {"cell": {"a": 12.879, "b": 5.823, "c": 5.836, "beta": 116.21}, "sites": [["Cu", "4c", 0.1137, 0, 0.8369], ["Al", "4c", 0.1178, 0.4522, 0.387], ["Te", "2a", 0, 0.7277, 0], ["Te", "4c", 0.2496, 0.7212, 0.7611], ["S", "2b", 0, 0.229, 0.5]], "relaxed_in": "r²SCAN+rVV10", "starting_structure": "a calculated one from the Open Quantum Materials Database"}, "values": {"host_band_gap_eV": 2.06, "stable_charges": [0, -1], "transition_levels": [{"charges": "0/-1", "above_valence_band_eV": 0.06, "below_conduction_band_eV": 2.0, "kind": "shallow acceptor"}]}, "ground_state": {"method": "r²SCAN+rVV10", "program": "our DFT code", "energy_above_hull_meV_per_atom": 33, "magnetic_order": "none"}, "notes_on_the_results": {"notes": ["Charges from +1 to −1 were calculated, in a supercell of 48 atoms whose images lie 10.9 Å apart. There, at one mean-value k-point, away from Γ, VASP relaxed nine defect structures with PBEsol, and then, with r²SCAN+rVV10, the best at each charge that the defect held. A relaxation stops, often at its first step in the second functional, once it is predicted to gain under 4 meV more in the first or 8 meV in the second, and that gain is counted. One that runs out of steps may have up to 50 meV left. The size correction (after Kumagai and Oba) uses a static permittivity of 9.6 to 10.1 by axis. Of two sites it is on the one that is lowest at a charge of −1, by 0.10 eV in PBEsol. Its other charges were started only there, and on another site its levels may differ.", "VASP then ran HSE06 on two of the defect's structures and on the perfect cell, with the atoms held. Those are the states that were stable in r²SCAN or might become so, and the hybrid hasn't tested any other charge. The valence-band top is the perfect cell's highest level, moved by r²SCAN's step from its k-point to the true top, and the gap of 2.1 eV is HSE06's by our DFT code. These values leave out spin–orbit coupling, which narrows the ground state's gap by 0.07 eV.", "As the Fermi level rises through the gap, the defect's charge goes from 0 to −1. (0/−1) is shallow: no deeper state of its hole was found, and a hydrogen-like model with a calculated band mass of 0.42 free-electron masses binds it by roughly 0.059 eV. No positive state was found to be stable in the gap.", "Counting from the valence-band top, the study from r²SCAN+rVV10's energies, in the same gap, has (0/−1) shallow, about 0.059 eV from the valence-band top by a hydrogen-like model.", "At a charge of −1, it has 2 Al at 1.84 Å and 2 Cu at 2.00 Å, where Te had 2 Cu at 2.57 Å and 2 Al at 2.61 Å, and lies 0.3 Å off the site, and 2 Cu atoms have moved 0.8 Å towards the defect's site.", "In HSE06 some of the charge is in a band at a charge of 0, so that state is left out.", "These further numbers aren't settled. A state at a charge of 0 isn't counted, since some of the charge is in a band. If it is counted, then by HSE06's own states, at 0 and −1, (0/−1) lies 0.10 eV above the valence-band top. The energy of so spread a hole depends on the cell. At its one k-point, the perfect crystal's highest filled level lies 0.28 eV below the valence-band top, and the hole gains up to 0.11 eV by exchange with itself."]}, "run_times": {"this_property": ["Our DFT code, r²SCAN single point, 2 runs (8 atoms): 8 s (48 k-points) and 55 s (200 k-points) on 4 vCPUs.", "Our DFT code, r²SCAN single point with band energies, 3 runs (8 atoms): from 7 s (48 k-points, bands at 20 k-points) to 31 s (48 k-points, bands at 106 k-points) on 4 vCPUs, summing to 51 s.", "Our DFT code, HSE06 single point with band energies (8 atoms, 75 k-points, bands at 3 k-points): 91 s on 16 vCPUs (AMD EPYC).", "Our DFT code, r²SCAN DFPT Γ-point phonons, permittivity and Born charges with their ground state (8 atoms, 128 k-points, further k-points of its own for the field's response): 1.9 min on 16 vCPUs (AMD EPYC).", "pydefect, finite-size charge corrections, 9 runs: 2 to 3 s each on 4 vCPUs (AMD EPYC), summing to 20 s.", "Its runs, timed or not, include those on the perfect crystal, and the semilocal search for the defect's structures."]}}